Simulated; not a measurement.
{"material": "amorphous SiO₂/largely crystalline HfO₂ with an oxide layer of 50% Tb and 50% Ti", "family": "dipole layers between amorphous silica and largely crystalline hafnia", "design": {"dopant": "Tb", "codopant": "Ti", "share": 50}, "added_cations_1e14_per_cm2": {"Tb": 3.63, "Ti": 3.63}, "method": "Learned potentials made this structure. NEP89 quenched the two films, and PET-MAD relaxed them, and then, with every mass set to 25 u, melted the middle of the stack at 5000 K, held it at 3200 K for 4.5 ps, cooled it to 1400 K in 9 ps and then to 100 K, and relaxed it. r²SCAN in our DFT code at 500 eV (PAW, Γ point, dipole correction) then relaxed it for up to 12 steps, towards 0.12 eV/Å. Atoms tagged 0 stayed where the potentials put them, and those tagged 2 moved as one body. The undoped stacks' and crystalline oxides' values were calculated beforehand in our DFT code, with the same PAW files. A threshold shift is the vacuum step of a blank, which is the same stack with a layer of HfO₂, less this stack's. The learned potential is poor for open 4f shells, so it melted Y in place of Tb, and only the DFT relaxation tells the two apart. There Tb is trivalent, with its 4f electrons held in the core, so their levels are left out of the gap.", "check_against_measurements": "This method missed its check: for six elements, differences between mean shifts were 0.32 V off, where 0.25 was allowed and predicting no change gives 0.44. That supports a large change's direction, and not its size. The other quantities are unchecked. No measured shift was compared for Tb. Measured with Ti alone, in other stacks: about +0.25 V for 1 nm of its oxide (Maeng et al., Applied Physics Letters 96, 082905, 2010).", "limits": "There is no silicon channel, gate metal or fixed charge, and the layer was put at the interface by hand. The potentials have no explicit long-range electrostatics. PET-MAD's energies favour large dipoles more than r²SCAN's do, so it probably exaggerates differences between layers. The slab's free faces can set its gap. The melt's height is fixed by an assumed volume for each oxide, which the added thickness mostly repeats.", "note": "This is one small glass. Its step scatters from glass to glass by 0.6 to 1.2 V, depending on the layer, so only the mean of many is a prediction. A state's shares are as our DFT code divides it among the atoms, and another division would give other shares.", "caution": "Some of these results are doubtful; see the notes after them.", "zero_of_the_shifts": "The blank only adds HfO₂ to HfO₂, which should shift nothing, yet its vacuum step lies 0.26 ± 0.05 V from that of the stack with no layer, for an unknown cause. So the zero of these shifts is unsure by about that much, and those from the blank were mostly more negative than the measured ones. This layer's mean shift is negative from the blank and positive from the stack with no layer, so the calculation doesn't show which way it moves a threshold.", "threshold_shift_of_all_cells_V": {"mean": -0.234, "standard_error": 0.068, "cells": 128, "mean_from_the_stack_with_no_layer": 0.031}, "r2SCAN": {"vacuum_step_hafnia_less_silica_eV": -0.655, "slab_gap_eV": 3.167, "highest_filled_state_shares": {"O": 0.95, "Si": 0.0, "Hf": 0.05, "Tb": 0.0, "Ti": 0.0}, "lowest_empty_state_shares": {"O": 0.23, "Si": 0.0, "Hf": 0.01, "Tb": 0.02, "Ti": 0.74}, "threshold_shift_V": -0.399, "largest_force_left_eV_per_angstrom": 0.115, "dopants": {"Tb": {"effective_coordination_number": 5.09, "oxygen_bond_angstrom": 2.265, "share_of_its_oxygens_on_Si": 0.25, "share_of_its_oxygens_on_Hf": 0.62}, "Ti": {"effective_coordination_number": 4.68, "oxygen_bond_angstrom": 1.904, "share_of_its_oxygens_on_Si": 0.06, "share_of_its_oxygens_on_Hf": 0.76}}, "Si_O_Si_bridges": 46, "oxygens_on_one_Si": 4, "O_O_bonds": 0}, "structure_from_the_learned_potentials": {"cell_angstrom": [10.5, 10.5, 29.0], "elements": "O Si O O O Si Si Si Si O O Si O O Si O O Si O O O Si O O O O O Si Si Si O O O O O Si O Si O Si O O O Si Si O O O Si Si O O Si O Si O O O O O O Si O O Si O O O O O O Si Hf O O Hf O Hf O Hf O O Hf O Hf O O O O O Hf Hf Hf O O Hf O O O Hf O Hf O Hf O O O O Hf Hf Hf Hf O Hf O O O Hf O O O O O Hf O Hf O O O O Hf O O O O Hf O O O O O Hf O O O Tb O Tb Ti O O O O O Tb O Ti O Ti O Ti O Tb O O O", "tags": "0001011010000111101011011110001101000101110000011001111010000110010101112222112111222211111122212211222211112211122221122121221111122111212222111111111111111111111111", "positions_angstrom": [[9.705, 2.914, 5.215], [5.353, 4.503, 6.626], [2.316, 9.972, 5.74], [6.224, 3.674, 10.506], [0.91, 6.389, 7.556], [9.162, 5.954, 11.997], [5.996, 0.097, 11.411], [0.956, 6.766, 5.957], [1.466, 7.007, 11.58], [6.154, 0.969, 7.822], [7.594, 1.298, 5.654], [10.492, 2.656, 8.366], [0.578, 3.699, 7.27], [7.836, 8.687, 9.964], [4.97, 2.68, 10.823], [1.445, 7.214, 9.97], [1.795, 10.189, 10.439], [9.18, 1.547, 5.992], [5.208, 10.082, 10.052], [6.654, 5.392, 6.247], [1.323, 3.324, 11.481], [2.135, 9.936, 12.025], [1.204, 1.643, 8.744], [0.145, 2.792, 15.654], [8.042, 6.164, 13.116], [5.406, 1.56, 11.902], [9.495, 4.375, 12.049], [7.882, 5.614, 7.252], [3.874, 9.891, 6.277], [2.011, 6.292, 8.742], [0.035, 6.818, 12.276], [6.327, 6.322, 9.851], [5.508, 2.968, 6.109], [2.424, 5.735, 11.924], [10.183, 0.298, 5.642], [0.75, 9.684, 6.206], [4.953, 0.424, 5.574], [7.729, 7.15, 9.549], [9.308, 1.839, 7.591], [2.459, 4.364, 11.028], [9.799, 0.015, 9.707], [3.838, 3.654, 11.407], [0.666, 5.363, 5.134], [6.073, 1.426, 6.256], [3.725, 6.947, 6.439], [9.153, 5.271, 6.408], [5.13, 4.514, 8.247], [2.272, 4.84, 9.47], [10.22, 3.146, 11.337], [10.303, 4.247, 5.949], [4.221, 5.457, 5.982], [9.884, 3.206, 9.753], [0.83, 0.102, 9.181], [7.449, 0.569, 10.813], [6.314, 4.756, 9.331], [3.804, 10.355, 7.841], [9.783, 1.793, 12.093], [2.442, 7.147, 5.503], [4.506, 8.368, 6.202], [0.769, 9.697, 7.839], [0.193, 8.203, 5.74], [8.592, 9.964, 10.601], [6.072, 9.447, 12.504], [7.91, 7.113, 7.903], [4.909, 0.551, 8.791], [2.278, 8.269, 12.219], [7.689, 4.542, 8.474], [4.415, 1.95, 9.483], [3.37, 6.848, 8.035], [3.5, 10.389, 12.68], [8.811, 6.36, 10.458], [9.901, 0.394, 12.905], [0.908, 6.652, 23.428], [0.9, 2.65, 21.86], [0.908, 5.175, 22.044], [4.406, 1.398, 23.44], [9.94, 1.455, 19.719], [1.011, 8.042, 19.715], [2.658, 5.501, 23.86], [2.852, 0.036, 18.05], [2.697, 3.892, 20.142], [3.711, 3.729, 17.707], [6.156, 4.061, 22.334], [6.158, 0.25, 23.866], [0.905, 1.395, 23.44], [7.904, 10.428, 22.046], [6.928, 7.652, 15.292], [0.983, 9.622, 18.383], [1.929, 1.781, 18.536], [6.139, 4.719, 16.397], [7.36, 5.768, 14.978], [4.496, 2.894, 19.499], [7.907, 6.651, 23.431], [4.403, 7.898, 21.852], [0.906, 10.43, 22.038], [4.194, 4.52, 15.643], [2.655, 2.692, 23.814], [7.902, 2.651, 21.854], [0.928, 4.045, 17.954], [9.454, 5.23, 17.998], [6.159, 7.941, 23.808], [7.906, 1.399, 23.438], [4.407, 10.426, 22.051], [2.656, 4.059, 22.338], [9.591, 3.994, 20.109], [6.221, 3.634, 20.245], [2.664, 9.229, 20.243], [8.9, 5.789, 16.205], [6.156, 9.313, 22.336], [9.656, 9.316, 22.324], [5.981, 0.22, 18.214], [2.611, 5.446, 18.374], [5.154, 2.605, 15.253], [4.407, 6.646, 23.435], [2.65, 7.944, 23.805], [9.649, 2.695, 23.816], [7.902, 7.901, 21.845], [0.827, 2.912, 19.745], [2.544, 6.684, 20.009], [9.658, 5.506, 23.858], [4.406, 5.175, 22.045], [5.015, 5.999, 14.441], [9.657, 7.946, 23.795], [4.242, 7.833, 19.773], [4.403, 2.647, 21.855], [2.655, 9.312, 22.33], [2.13, 0.829, 16.224], [9.65, 8.979, 20.204], [0.603, 6.503, 18.45], [6.536, 8.834, 17.641], [7.841, 8.21, 19.403], [9.658, 0.251, 23.856], [6.157, 5.499, 23.859], [9.006, 8.831, 17.837], [6.124, 2.35, 18.202], [7.968, 2.56, 19.564], [2.652, 0.249, 23.859], [3.704, 8.681, 18.02], [7.906, 5.178, 22.043], [0.909, 7.9, 21.842], [6.153, 2.692, 23.809], [9.655, 4.063, 22.339], [8.156, 6.354, 19.025], [3.099, 6.004, 16.489], [2.674, 3.245, 15.21], [8.064, 9.384, 15.994], [4.353, 0.887, 19.358], [4.602, 8.045, 13.198], [9.789, 10.433, 18.587], [9.21, 9.67, 12.082], [4.631, 6.286, 18.624], [7.778, 0.512, 19.161], [0.97, 0.009, 13.0], [7.182, 0.907, 16.35], [4.906, 7.56, 16.538], [8.512, 3.348, 17.785], [1.72, 2.621, 16.601], [4.198, 8.942, 14.967], [9.13, 1.914, 15.681], [9.201, 0.494, 14.362], [6.566, 2.815, 16.349], [7.921, 3.209, 15.114], [3.852, 0.712, 14.81], [9.683, 0.676, 16.979], [6.031, 8.958, 20.134], [4.522, 0.354, 16.848]]}, "structure_after_r2SCAN": {"cell_angstrom": [10.5, 10.5, 29.0], "elements": "O Si O O O Si Si Si Si O O Si O O Si O O Si O O O Si O O O O O Si Si Si O O O O O Si O Si O Si O O O Si Si O O O Si Si O O Si O Si O O O O O O Si O O Si O O O O O O Si Hf O O Hf O Hf O Hf O O Hf O Hf O O O O O Hf Hf Hf O O Hf O O O Hf O Hf O Hf O O O O Hf Hf Hf Hf O Hf O O O Hf O O O O O Hf O Hf O O O O Hf O O O O Hf O O O O O Hf O O O Tb O Tb Ti O O O O O Tb O Ti O Ti O Ti O Tb O O O", "tags": "0001011010000111101011011110001101000101110000011001111010000110010101112222112111222211111122212211222211112211122221122121221111122111212222111111111111111111111111", "positions_angstrom": [[9.705, 2.914, 5.215], [5.353, 4.503, 6.626], [2.316, 9.972, 5.74], [6.214, 3.723, 10.501], [0.91, 6.389, 7.556], [9.144, 6.043, 11.898], [6.047, 0.253, 11.414], [0.956, 6.766, 5.957], [1.449, 7.053, 11.576], [6.154, 0.969, 7.822], [7.594, 1.298, 5.654], [10.492, 2.656, 8.366], [0.578, 3.699, 7.27], [7.784, 8.726, 9.97], [4.951, 2.747, 10.785], [1.466, 7.234, 9.958], [1.72, 10.154, 10.382], [9.18, 1.547, 5.992], [5.244, 10.135, 10.091], [6.654, 5.392, 6.247], [1.304, 3.34, 11.466], [2.1, 9.973, 11.947], [1.204, 1.643, 8.744], [-0.208, 3.238, 14.76], [7.914, 6.346, 12.854], [5.424, 1.688, 11.903], [9.469, 4.463, 11.991], [7.882, 5.614, 7.252], [3.874, 9.891, 6.277], [2.011, 6.292, 8.742], [-0.003, 6.902, 12.238], [6.343, 6.35, 9.84], [5.508, 2.968, 6.109], [2.35, 5.752, 11.913], [10.183, 0.298, 5.642], [0.75, 9.684, 6.206], [4.953, 0.424, 5.574], [7.732, 7.191, 9.529], [9.308, 1.839, 7.591], [2.424, 4.398, 11.02], [9.743, 0.05, 9.614], [3.813, 3.704, 11.374], [0.666, 5.363, 5.134], [6.073, 1.426, 6.256], [3.725, 6.947, 6.439], [9.153, 5.271, 6.408], [5.13, 4.514, 8.247], [2.252, 4.84, 9.451], [10.2, 3.229, 11.298], [10.303, 4.247, 5.949], [4.221, 5.457, 5.982], [9.89, 3.285, 9.71], [0.785, 0.114, 9.152], [7.473, 0.68, 10.735], [6.319, 4.788, 9.323], [3.804, 10.355, 7.841], [9.747, 1.851, 11.976], [2.442, 7.147, 5.503], [4.506, 8.368, 6.202], [0.769, 9.697, 7.839], [0.193, 8.203, 5.74], [8.564, 10.018, 10.547], [6.256, 9.74, 12.614], [7.91, 7.113, 7.903], [4.909, 0.551, 8.791], [2.228, 8.332, 12.214], [7.689, 4.542, 8.474], [4.412, 1.963, 9.467], [3.37, 6.848, 8.035], [3.504, 10.497, 12.42], [8.889, 6.406, 10.33], [9.902, 0.478, 12.812], [0.588, 7.41, 22.994], [0.58, 3.408, 21.426], [0.588, 5.933, 21.61], [4.086, 2.156, 23.006], [9.568, 2.115, 19.388], [0.678, 8.7, 19.286], [2.338, 6.26, 23.426], [2.537, 0.648, 17.694], [2.343, 4.548, 19.722], [3.531, 4.389, 17.434], [5.836, 4.819, 21.9], [5.838, 1.008, 23.433], [0.585, 2.153, 23.006], [7.584, 11.187, 21.612], [6.501, 7.948, 14.853], [0.662, 10.235, 17.916], [1.541, 2.369, 18.086], [5.817, 5.192, 16.101], [7.128, 6.034, 14.692], [4.211, 3.536, 19.134], [7.587, 7.409, 22.997], [4.083, 8.657, 21.419], [0.586, 11.188, 21.605], [3.836, 4.953, 15.354], [2.335, 3.45, 23.381], [7.582, 3.41, 21.421], [0.558, 4.615, 17.487], [9.167, 5.864, 17.685], [5.839, 8.699, 23.374], [7.586, 2.158, 23.005], [4.087, 11.184, 21.618], [2.336, 4.818, 21.905], [9.307, 4.704, 19.69], [5.92, 4.342, 19.81], [2.321, 9.915, 19.789], [8.627, 6.38, 15.863], [5.836, 10.071, 21.902], [9.335, 10.074, 21.891], [5.602, 0.724, 17.967], [2.278, 6.024, 18.02], [4.851, 3.104, 14.899], [4.087, 7.404, 23.001], [2.33, 8.702, 23.372], [9.329, 3.454, 23.382], [7.582, 8.659, 21.412], [0.49, 3.536, 19.311], [2.217, 7.359, 19.604], [9.337, 6.264, 23.424], [4.086, 5.933, 21.611], [4.653, 6.299, 14.07], [9.337, 8.705, 23.362], [3.915, 8.466, 19.395], [4.083, 3.406, 21.421], [2.335, 10.07, 21.897], [1.794, 1.255, 15.805], [9.365, 9.714, 19.739], [0.32, 7.121, 18.051], [6.253, 9.388, 17.224], [7.575, 9.002, 18.937], [9.338, 1.01, 23.422], [5.837, 6.258, 23.425], [8.706, 9.696, 17.271], [5.846, 2.828, 17.879], [7.638, 3.187, 19.178], [2.332, 1.008, 23.425], [3.547, 9.354, 17.654], [7.586, 5.937, 21.609], [0.589, 8.659, 21.408], [5.833, 3.45, 23.376], [9.334, 4.821, 21.905], [7.958, 7.161, 18.626], [2.809, 6.545, 16.159], [2.269, 3.739, 15.017], [7.552, 9.791, 15.411], [3.979, 1.529, 19.025], [4.637, 8.354, 13.119], [9.519, 11.167, 18.103], [9.247, 9.728, 11.998], [4.336, 6.882, 18.341], [7.501, 1.076, 18.689], [0.98, 0.12, 12.95], [7.037, 1.481, 15.856], [4.671, 7.924, 16.306], [8.101, 4.077, 17.489], [1.076, 2.974, 16.102], [4.084, 9.432, 14.797], [8.809, 2.368, 15.143], [9.08, 0.663, 14.192], [6.26, 3.289, 16.018], [7.615, 3.802, 14.768], [3.594, 1.134, 14.494], [9.681, 1.84, 16.698], [5.713, 9.719, 19.683], [4.256, 1.025, 16.531]]}, "notes_on_the_results": {"known_limit": "Where our DFT code holds a lanthanide's 4f shell in the core, it uses pslibrary's PAW files with an added f projector. That projector was set by agreement with VASP, so a repeat in VASP isn't wholly independent. "}, "run_times": ["melt and quench of 2 cells with the learned potential PET-MAD, 64 runs (166 atoms): 2,041 to 7,983 s each on 4 vCPUs (AMD EPYC, Intel Xeon).", "r²SCAN relaxation in our DFT code, 128 runs (166 atoms): 125 to 1,268 s each on 16 vCPUs (AMD EPYC, Intel Xeon).", "HSE06 single point in our DFT code, 4 runs (166 atoms): 578 to 921 s each on 16 vCPUs (AMD EPYC, Intel Xeon)."]}